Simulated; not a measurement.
{"formula": "RbKAuAs", "space_group": "Ama2", "property": "effective masses", "method": {"name": "r²SCAN+rVV10 without spin–orbit coupling or phonons, as the bare bands' conductivity masses, averaged over each edge's carriers at 300 K", "program": "The DFT code and BoltzTraP2 26.3.1", "known_error": "In our tests against HSE06 with spin–orbit coupling, r²SCAN's mean masses were 8% off for the electrons of 12 semiconductors and 13% off for the holes of nine, which were mostly too light."}, "notes": ["A carrier's mass is the harmonic mean over directions.", "The distance to the next band is the least at one k-point, among the states within 0.1 eV of the edge.", "Spin–orbit coupling on its heavy atoms can change the masses markedly.", "The remaining notes are on the crystal's structure and ground state.", "The gap in r²SCAN+rVV10 is typically 20 to 30% too narrow, by our tests."], "structure": {"cell": {"a": 6.271, "b": 7.652, "c": 10.105}, "sites": [["Rb", "4b", 0.25, 0.1518, 0], ["K", "4b", 0.25, 0.1527, 0.3421], ["Au", "4a", 0, 0, 0.6751], ["As", "4b", 0.25, 0.2545, 0.6686]], "relaxed_in": "r²SCAN+rVV10", "starting_structure": "a calculated one from the Open Quantum Materials Database"}, "values": {"electron_mass_mₑ": 0.36, "electron_masses_by_direction_mₑ": {"along a": 0.17, "along c": 0.62, "along b": 1.0}, "electron_density_of_states_mass_mₑ": 0.46, "effective_density_of_conduction_states_at_300_K_per_cm3": 7.8e+18, "conduction_bottom_at": "Γ", "distance_to_the_next_conduction_band_eV": 0.43, "hole_mass_mₑ": 2.6, "hole_masses_by_direction_mₑ": {"along b": 1.6, "along a": 3.3, "along c": 4.3}, "hole_density_of_states_mass_mₑ": 3.1, "effective_density_of_valence_states_at_300_K_per_cm3": 1.4e+20, "valence_top_at": "Γ", "distance_to_the_next_valence_band_eV": 0.58}, "ground_state": {"method": "r²SCAN+rVV10", "program": "dft", "energy_above_hull_meV_per_atom": 6, "magnetic_order": "none"}, "run_times": {"this_property": ["r²SCAN+rVV10 single point with band energies (8 atoms, 36 k-points, bands at 48 k-points): 34 s on 4 vCPUs (Intel Xeon).", "r²SCAN+rVV10 single point with band energies, 5 runs (8 atoms, 36 k-points): from 17 s (bands at 249 k-points) to 30 s (bands at 279 k-points) on 16 vCPUs (Intel Xeon), summing to 1.8 min.", "BoltzTraP2, band interpolation and Boltzmann transport (8 atoms, 4 bands, 799 irreducible k-points): 20 s on 4 vCPUs (AMD EPYC).", "Together these used 33 vCPU-minutes."]}}